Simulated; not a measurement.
{"formula": "FeP4O12", "space_group": "Pnma", "property": "orbital make-up of the electronic states", "method": {"name": "r²SCAN+U (U = 2.5 eV on Fe), with Löwdin's projections of the states", "program": "our DFT code", "known_error": "In our tests on eleven compounds of Cr to Ni, VASP's U, which acts on other orbitals than our DFT code's, gave the d states 1 to 9 points more of the valence edge, in one made the lowest empty state another band's, and moved the d states' centre up by up to 0.4 eV and the anion's p down by up to 0.6 in the five where those were compared, while another choice of orbitals often changes a share by 10 to 60% of itself."}, "notes": ["Our DFT code projects the states on free atoms' orbitals, made orthogonal by Löwdin's method, and our own script averages over energy, so counts and shares are approximate.", "A shell's centre is the mean energy of the middle 80% of its filled states, over all its element's atoms, and its marks are the means around their 10% and 90% points. Its count includes its share of the bonds, so a formally empty shell has one too.", "Energies are from the valence-band top, and states are counted down to −12 eV. A shell may have gaps between its marks, so its centre is a mean and needn't be a level. Weight in a distant band can pull a mark far out, and the centre too.", "The U lowers the filled states of the shell that it acts on and raises the empty ones, so these figures depend on its size.", "The shares of the highest filled and the lowest empty state are means over any states that are degenerate with them. Those within 0.3 eV can differ, since a flatter band nearby can outweigh that state.", "The rest of the states lies in shells that aren't named, such as most elements' outer s, or in no orbital, as between the atoms. Most metals' empty p shells aren't projected on, so their neighbours' counts and shares take in part of that weight.", "The remaining notes are on the crystal's structure and ground state.", "In our tests on oxides, the gap in r²SCAN with a U missed measured ones by 0.5 eV on average, and was about as often too wide as too narrow.", "r²SCAN+U can choose the wrong magnetic order, or give one to a crystal that really has none."], "caution": "Some of these results are doubtful; see the notes after them.", "structure": {"cell": {"a": 9.29, "b": 9.068, "c": 10.259}, "sites": [["Fe", "4c", 0.0141, 0.25, 0.2067], ["P", "4c", 0.2336, 0.25, 0.4837], ["P", "4c", 0.3081, 0.25, 0.8884], ["P", "8d", 0.2088, 0.5489, 0.6094], ["O", "4c", 0.1297, 0.25, 0.3733], ["O", "4c", 0.152, 0.25, 0.8511], ["O", "4c", 0.39, 0.25, 0.7631], ["O", "4c", 0.3899, 0.25, 0.452], ["O", "8d", 0.1071, 0.5884, 0.7158], ["O", "8d", 0.1379, 0.0939, 0.1246], ["O", "8d", 0.1468, 0.6128, 0.474], ["O", "8d", 0.1935, 0.1205, 0.5818]], "relaxed_in": "r²SCAN+U (U = 2.5 eV on Fe)", "starting_structure": "a calculated one from the Alexandria database"}, "values": {"filled_shells": {"Fe 3d": {"electrons_per_atom": 5.5, "centre_eV": -5.66, "lower_mark_eV": -7.4, "upper_mark_eV": -1.8}, "P 3p": {"electrons_per_atom": 1.1, "centre_eV": -5.72, "lower_mark_eV": -10.2, "upper_mark_eV": -1.8}, "O 2p": {"electrons_per_atom": 5.0, "centre_eV": -2.88, "lower_mark_eV": -7.4, "upper_mark_eV": -0.5}}, "shares_within_0.3_eV_of_the_valence_band_top_percent": {"O 2p": 96, "Fe 3d": 2, "P 3p": 1, "the rest": 2}, "shares_within_0.3_eV_of_the_conduction_band_bottom_percent": {"O 2p": 96, "P 3p": 2, "the rest": 2}, "shares_of_the_highest_filled_state_percent": {"O 2p": 96, "Fe 3d": 2, "the rest": 2}, "shares_of_the_lowest_empty_state_percent": {"O 2p": 97, "P 3p": 1, "the rest": 2}}, "ground_state": {"method": "r²SCAN+U", "program": "our DFT code", "energy_above_hull_meV_per_atom": 88, "magnetic_order": "antiferromagnetic"}, "notes_on_the_results": {"notes": ["What a shell has below the lowest energy that is counted, as in the 2s bands of N, O and F, is left out, so its count can be short. That limit may run through a band here, so the marks and centres of P 3p may depend on it."]}, "run_times": {"this_property": ["Our DFT code, r²SCAN+U single point with density of states (136 atoms, 3×3×3 k-mesh, 96-point k-mesh for the density of states, spin-polarised): 11 min on 32 vCPUs (AMD EPYC)."]}}